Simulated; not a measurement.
{"formula": "CrRhSnO6", "space_group": "P4_2nm", "property": "magnetic ground state among collinear orders", "method": {"name": "r²SCAN+U (U = 1 eV on Cr)", "program": "dft", "known_error": "On oxides and halides with a U in our tests, it told rightly whether a magnet has a net moment or is an antiferromagnet in 158 of 184, missed measured ordered moments by 0.3 μB on average, and gave an order to 10 of 11 that really have none. Its competing phases and elements may have used one too. Put on one zero, their energies agreed within 0.13 meV per atom in nine of ten, but about one magnetic run in fifty ended in another state."}, "notes": ["The moments are spins alone, and a site's is that within a sphere whose radius is about 0.4 of its atom's shortest bond. That holds only a third to three quarters of a 4d or 5d ion's spin.", "A label such as O1 counts that element's sites, in the structure's order.", "The values with spin–orbit coupling rest on a further run, with no atom moved and the spins started along c. All the others leave it out.", "The polarisation is averaged over about 0.1 eV.", "The magnetic orders were compared without spin–orbit coupling, which is strong on Rh, and can change which is lowest."], "caution": "Some of these results are doubtful; see the notes after them.", "structure": {"cell": {"a": 4.561, "c": 9.278}, "sites": [["Cr", "2a", 0, 0, 0], ["Rh", "2a", 0, 0, 0.335], ["Sn", "2a", 0, 0, 0.6681], ["O", "4c", 0.1853, 0.1853, 0.1645], ["O", "4c", 0.2015, 0.2015, 0.4964], ["O", "4c", 0.1981, 0.1981, 0.8411]], "relaxed_in": "r²SCAN+U (U = 1 eV on Cr)", "starting_structure": "a calculated one from the Alexandria database"}, "values": {"magnetic_order": "ferrimagnetic", "kind_of_order_is_decided_in_this_method": true, "net_moment_μB_per_formula_unit": 1.0, "magnetisation_T": 0.12, "site_moments_μB": {"Cr": 2.05, "Rh": -0.61, "O1": -0.09, "O2": -0.14, "O3": -0.13}, "spin_polarisation_at_fermi_level_percent": 100, "whole_band_gap_of_the_insulating_spin_eV": 2.13, "with_spin_orbit": {"sizes_of_spin_moments_μB": {"Cr": 2.05, "Rh": 0.6}, "net_spin_moment_μB_per_formula_unit": 1.01}, "without_it_on_the_same_k_points": {"sizes_of_spin_moments_μB": {"Cr": 2.05, "Rh": 0.61}, "net_spin_moment_μB_per_formula_unit": 1.0}, "list_of_orders": [{"order": "parallel spins on Cr with Rh opposed", "energy_meV_per_magnetic_atom": 0}, {"order": "spins opposed in none of the Cr–Cr pairs at 4.56 Å and all at 5.65 Å", "energy_meV_per_magnetic_atom": 30}, {"order": "spins opposed in half of the Cr–Cr pairs at 4.56 Å and half at 5.65 Å", "energy_meV_per_magnetic_atom": 67}, {"order": "spins opposed in none of the Cr–Cr pairs at 4.56 Å and half at 5.65 Å", "energy_meV_per_magnetic_atom": 68}, {"order": "spins opposed in all of the Cr–Cr pairs at 4.56 Å and half at 5.65 Å (0.3 μB on Rh)", "energy_meV_per_magnetic_atom": 74}]}, "ground_state": {"method": "r²SCAN+U", "program": "dft", "energy_above_hull_meV_per_atom": 67}, "notes_on_the_results": {"notes": ["By their coarse meshes of k-points, the list's energies can be several meV off.", "Spins are opposed in all of the Cr–Rh pairs at 3.11 Å and in all at 3.57 Å.", "This is the lowest state found from 19 collinear starts. The list's distances and energies, per Cr or Rh atom, are from rougher runs with fewer k-points, on the structure relaxed from parallel spins. With the two compared states relaxed and with the full k-points, the best other state whose large spins aren't parallel lies 15.4 meV per Cr or Rh atom higher. The list leaves out further states, from +79 up.", "The electrons with a U may settle in several states, and this is the lowest that a search found in this cell. A run that starts from free atoms' orbitals, with high parallel spins, ends instead in another metallic state. That lies 34 meV per atom above the lowest state that a search of the orbitals finds, with both on a starting guess that a learned potential had relaxed and DFT hadn't.", "It is a half-metal, with its gap in the minority spin.", "The crystal comes out as a metal with its U, which suits insulators: a U favours moments, and an order of charges or orbitals that would open a gap can be missed."]}}